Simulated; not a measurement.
{"formula": "Ag2CuGeS4", "space_group": "I-4", "property": "relaxed structure and formation energy", "method": {"name": "r²SCAN", "program": "dft", "known_error": "On compounds other than oxides and halides in our tests, it missed measured formation enthalpies by 0.06 eV per atom and volumes by 1.6% on average. Its competing phases and elements may have used any of our builds. Put on one zero, their energies agreed within 0.13 meV per atom in nine of ten, but about one magnetic run in fifty ended in another state."}, "notes": ["A learned potential took the relaxation's first steps, and DFT finished it. No distortion of lower symmetry was looked for, except any that an order of spins or orbitals brings, so the crystal may be unstable against one.", "The hull is built from a list of measured and predicted phases of these elements, in the same method. Most of those were relaxed by a learned potential and then loosely by DFT, which in a few left the potential's cell as it was.", "In our tests the cohesive energies of 22 transition metals missed by 0.4 eV per atom on average, and a compound carries its elements' errors in proportion.", "The states at the Fermi level are averaged over about 0.1 eV.", "A label such as Ag1 counts that element's sites, in the structure's order.", "The formation energy is relative to fcc Ag, fcc Cu, diamond Ge and orthorhombic S₈.", "Our list of phases has no other structure of this formula, so none was compared.", "This is the lowest state found from five collinear starts."], "caution": "Some of these results are doubtful; see the notes after them.", "structure": {"cell": {"a": 5.63, "c": 10.469}, "sites": [["Ag", "2a", 0, 0, 0], ["Ag", "2c", 0, 0.5, 0.25], ["Cu", "2b", 0, 0, 0.5], ["Ge", "2d", 0, 0.5, 0.75], ["S", "8g", 0.2098, 0.2539, 0.6252]], "relaxed_in": "r²SCAN", "before_relaxation": {"source": "a calculated one from the Alexandria database", "space_group": "I-4", "cell": {"a": 5.668, "c": 10.65}, "sites": [["Ag", "2a", 0, 0, 0], ["Ag", "2c", 0, 0.5, 0.25], ["Cu", "2b", 0, 0, 0.5], ["Ge", "2d", 0, 0.5, 0.75], ["S", "8g", 0.2109, 0.2533, 0.6251]]}}, "values": {"formation_energy_eV_per_atom": -0.297, "energy_above_hull_meV_per_atom": 18, "cohesive_energy_eV_per_atom": 3.46, "band_gap_eV": 0.0, "states_at_fermi_level_per_eV_per_atom": 0.85, "unenhanced_sommerfeld_coefficient_mJ_per_K2_per_mol_of_atoms": 2.01, "density_g_per_cm3": 4.81, "volume_Å3_per_atom": 20.74, "magnetic_order": "none", "kind_of_order_is_decided_in_this_method": false, "dimensions_of_bonding": 3, "is_polar": false, "nearest_neighbours_Å": {"Ge–S": 2.24, "Cu–S": 2.27, "Ag–S": 2.51}, "neighbours": {"Ag1": "4 S at 2.51 Å [AgS₄ tetrahedron, angles 106 to 117°]", "Ag2": "4 S at 2.53 Å [AgS₄ tetrahedron, angles 105 to 118°]", "Cu": "4 S at 2.27 Å [CuS₄ tetrahedron]", "Ge": "4 S at 2.24 Å [GeS₄ tetrahedron]", "S": "1 Ge at 2.24 Å, 1 Cu at 2.27 Å and 2 Ag at 2.51 and 2.53 Å"}, "shortest_distances_of_other_pairs_Å": {"Ag–Ag": 3.84, "Ag–Cu": 3.84, "Ag–Ge": 3.84, "Cu–Ge": 3.84}, "lowest_mixture_of_other_formulas": [{"formula": "Ag2GeS3", "space_group": "Cc", "share_of_atoms": 0.417, "formation_energy_eV_per_atom": -0.301, "structure_is_from": "our own calculations"}, {"formula": "Cu3GeS4", "space_group": "I-42m", "share_of_atoms": 0.333, "formation_energy_eV_per_atom": -0.429, "structure_is_from": "Alexandria"}, {"formula": "Ag8GeS6", "space_group": "Pna2_1", "share_of_atoms": 0.208, "formation_energy_eV_per_atom": -0.225, "structure_is_from": "the Materials Project"}, {"formula": "S", "share_of_atoms": 0.042}], "energy_above_that_mixture_meV_per_atom": 18}, "notes_on_the_results": {"notes": ["Through its 4 S, each Ag shares corners with 4 Ag (Ag–S–Ag 99°), 4 Cu and 4 Ge. Through its 4 S, Cu shares corners with 8 Ag and 4 Ge. Through its 4 S, Ge shares corners with 8 Ag and 4 Cu.", "The magnetic order is undecided, since the lowest states are too close to rank with confidence. One of them has a net moment of 0.4 μB per formula unit, and the values are for another."]}, "run_times": {"relaxation_and_ground_state": ["The learned potential PET-MAD, first guess at the structure, which DFT may not use (8 atoms): 10 s on 4 vCPUs (AMD EPYC).", "r²SCAN single point, 7 runs (8 atoms): from 9 s (200 k-points, light settings) to 22 s (200 k-points, spin-polarised, light settings) on 4 vCPUs (AMD EPYC), summing to 1.9 min.", "r²SCAN single point, 2 runs (16 atoms, spin-polarised, light settings): 13 s (100 k-points) and 40 s (128 k-points) on 16 vCPUs (AMD EPYC).", "r²SCAN relaxation (8 atoms, 245 k-points, 5 steps): 9 s on 16 vCPUs (AMD EPYC).", "r²SCAN single point with band energies (8 atoms, 245 k-points, bands at 242 k-points): 13 s on 16 vCPUs (AMD EPYC).", "Together these used 28 vCPU-minutes."]}}